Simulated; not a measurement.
{"formula": "BaIrIn2", "space_group": "Cmcm", "property": "Bader charges", "method": {"name": "r²SCAN, with Bader's analysis of the density", "program": "our DFT code", "known_error": "In our tests on over 100 crystals, our DFT code's and VASP's mean charges of an element differed by 0.01 e in the median, and by about 0.3 e at most, in perchlorates, where our DFT code's match a calculation with all the electrons."}, "notes": ["A Bader charge is not an oxidation state: in a salt it's usually smaller, and in an alloy it also counts how the atoms share the space.", "Our own script averages the atoms' charges, and gives any maximum of the density on a bond between two like atoms of a non-metal or metalloid to those atoms.", "Electrons between the atoms, as in an electride, count as an atom's unless the density has a maximum there.", "The values leave out spin–orbit coupling."], "structure": {"cell": {"a": 4.48, "b": 11.663, "c": 8.067}, "sites": [["Ba", "4c", 0, 0.0513, 0.25], ["Ir", "4c", 0, 0.7824, 0.25], ["In", "8f", 0, 0.3322, 0.0558]], "relaxed_in": "r²SCAN", "starting_structure": "a measured one from the Crystallography Open Database"}, "values": {"mean_charges_e": {"Ba": 1.22, "Ir": -1.44, "In": 0.11}, "mean_basin_volumes_Å3": {"Ba": 27.4, "Ir": 27.6, "In": 25.2}}, "ground_state": {"method": "r²SCAN", "program": "our DFT code", "energy_above_hull_meV_per_atom": 0, "magnetic_order": "none"}, "run_times": {"this_property": ["Our DFT code, r²SCAN single point with Bader charges (8 atoms, 480 k-points): 19 s on 4 vCPUs (AMD EPYC)."]}}